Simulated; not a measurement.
{"material": "R-3m LiPb(01-12) on P4₂/mnm MoO₂(100)", "family": "joints between two conductors", "design": {"substrate": "MoO2 P4_2/mnm", "film": "LiPb", "fit": 1}, "method": "One abrupt interface between two stoichiometric slabs in vacuum, at 0 K, with the film strained to the substrate. Indices are on the axes of each space group's standard setting. Each crystal was relaxed beforehand in r²SCAN+rVV10 in VASP. The learned potential PET-MAD ranked its faces and endings, and with D3 chose the arrangement, and but for magnetic metals and some other magnets set the film's thinning and inner displacements and each slab's far face, which DFT holds as they are. r²SCAN+rVV10 in our DFT code (PAW, 480 eV, dipole correction) relaxed up to 6 Å on each side of the interface, and the same atoms of each slab alone, for up to three pairs of endings. The values are those of the pair with the highest work of separation less the cost of its two cuts, which is the potential's less what the bare slabs gain in DFT.", "check_against_measurements": {"summary": "The works were compared with published values for 30 pairs. The 6 pairs of solid elements, whose values rest on estimated surface energies, were 0.27 J/m² off (root mean square), but the 24 of a metal on a carbide, nitride or boride, mostly measured as liquid drops and then raised by 28% (the median by which the solid metals' calculated surface energies exceed their liquids' measured surface tensions), were 1.3 J/m² too high on average, and their differences hardly beat predicting none (1.15 against 1.26 J/m²). The work functions of 41 faces, nearly all of elements, were 0.31 eV off, and 0.11 eV too low on average. Works between other compounds, and the distance, are unchecked. About a fifth of the library was added after this comparison: most of its magnets, ordered alloys and semimetals, every crystal of over 24 atoms, and those with Pr, Nd or a noble gas.", "properties": {"work of separation": {"bar": "missed, with an error in a change of 1.18 J/m², against a bar of 0.45 and 1.44 for predicting no change", "least_change_taken_as_resolved": "1.45 J/m²"}, "contact potential": {"bar": "missed, with an error in a change of 0.41 eV, against a bar of 0.30 and 0.82 for predicting no change", "least_change_taken_as_resolved": "0.45 eV"}}}, "warnings": ["MoO₂ is taken to have no magnetic order, and so has no spin here, whether or not r²SCAN would give it a moment.", "Nothing tests how far the two crystals would react in time, or whether this interface could be grown. Other faces, endings or oxygen contents can give very different values."], "substrate": {"formula": "MoO2", "space_group": "P4_2/mnm", "lattice_lengths_A": [4.912, 4.912, 2.706], "face": "(100)", "cells_in_the_ending": 1, "outer_planes_before_relaxing": "O, Mo at 1.1 Å, O at 2.1 Å, O at 2.5 Å", "on_the_relaxed_bare_face": "each element's outermost atom lies at a depth of 0.0 Å for O and 1.3 Å for Mo", "bare_work_function_eV": 6.26}, "film": {"formula": "LiPb", "space_group": "R-3m", "lattice_lengths_A": [4.973, 4.973, 6.115], "face": "(01-12)", "cells_in_the_ending": 1, "outer_planes_before_relaxing": "LiPb, LiPb at 2.5 Å", "on_the_relaxed_bare_face": "each element's outermost atom lies at a depth of 0.0 Å for Li and 0.0 Å for Pb", "note": "The lattice lengths are the unstrained crystal's, and the bare levels the strained film's.", "bare_work_function_eV": 3.86}, "fit": "3 cells of LiPb(01-12) on 4 of MoO₂(100), with [2-1-10] along [010], in 53.2 Å² and 90 atoms; the film is strained by +2.5% and −1.2% in the plane and −0.7% along its normal", "values": {"work_of_separation_J_per_m2": 1.27, "shortest_distance_across_A": 1.82, "contact_potential_eV": -2.39}, "standard_errors": {}, "definitions": {"work_of_separation_J_per_m2": "The energy to part the interface into two relaxed slabs, with the film still strained.", "shortest_distance_across_A": "The shortest distance between an atom of the substrate and one of the film.", "contact_potential_eV": "The film's work function less the substrate's, on the bare faces that join."}, "search": ["the learned potential PET-MAD, with D3's dispersion, relaxed 32 placings, and has a work of separation of 1.11 J/m² for this one", "MoO₂ ends, before relaxing and in one cell of its face, in O, Mo at 1.1 Å, O at 2.1 Å, O at 2.5 Å", "LiPb ends, before relaxing and in one cell of its face, in LiPb, LiPb at 2.5 Å"], "other_endings": [], "bonding": "shortest distance across 1.82 Å (Li–O, the film's atom first); contacts within 1.17 times their covalent radii and 0.7 Å of both atoms' shortest: Li–O 9.4 per nm² at 1.82–2.01 Å", "structure": {"cell_A": [[0.0, 4.912, 0.0], [-10.823, 0.0, 0.0], [0.0, 0.0, 38.4]], "symbols": "O Mo O O Mo O O Mo O O Mo O O Mo O O Mo O O Mo O O Mo O O Mo O O Mo O O Mo O O Mo O O Mo O O Mo O O Mo O O Mo O O Mo O O Mo O O Mo O O Mo O Li Pb Li Pb Li Pb Li Pb Li Pb Li Pb Li Pb Li Pb Li Pb Li Pb Li Pb Li Pb Li Pb Li Pb Li Pb", "substrate_atoms": 60, "positions_from_the_learned_potential_A": [[-6.77, 0.17, 6.94], [-8.12, 0.02, 8.28], [-6.77, 3.78, 9.15], [-8.12, 1.4, 9.52], [-6.77, 2.44, 10.69], [-8.12, 3.53, 11.7], [-6.76, 1.07, 12.02], [-8.12, 0.0, 13.11], [-6.77, 3.85, 14.18], [-8.12, 1.34, 14.49], [-6.88, 2.48, 15.52], [-8.1, 3.55, 16.73], [-6.74, 1.19, 17.12], [-8.01, 4.89, 17.99], [-6.7, 4.67, 19.42], [-4.06, 0.17, 6.94], [-5.42, 0.02, 8.28], [-4.06, 3.78, 9.15], [-5.41, 1.4, 9.52], [-4.06, 2.44, 10.69], [-5.41, 3.53, 11.7], [-4.06, 1.07, 12.02], [-5.41, 0.0, 13.11], [-4.05, 3.84, 14.19], [-5.41, 1.43, 14.58], [-3.94, 2.46, 15.54], [-5.41, 3.5, 16.65], [-4.03, 1.08, 17.1], [-5.45, 4.85, 17.91], [-4.02, 4.51, 19.24], [-1.36, 0.17, 6.94], [-2.71, 0.02, 8.28], [-1.35, 3.78, 9.15], [-2.71, 1.4, 9.52], [-1.35, 2.44, 10.69], [-2.71, 3.53, 11.7], [-1.35, 1.07, 12.02], [-2.71, 0.0, 13.11], [-1.36, 3.84, 14.17], [-2.7, 1.34, 14.5], [-1.47, 2.48, 15.5], [-2.69, 3.58, 16.69], [-1.32, 1.25, 17.15], [-2.59, 4.9, 17.95], [-1.31, 4.68, 19.46], [-9.48, 0.17, 6.94], [-0.0, 0.02, 8.28], [-9.47, 3.78, 9.15], [-10.82, 1.4, 9.52], [-9.47, 2.44, 10.69], [-0.0, 3.53, 11.7], [-9.47, 1.07, 12.02], [0.0, 0.0, 13.11], [-9.45, 3.84, 14.19], [-10.82, 1.43, 14.58], [-9.35, 2.46, 15.54], [-0.01, 3.52, 16.62], [-9.44, 1.08, 17.1], [-0.05, 4.85, 17.89], [-9.49, 4.5, 19.25], [-6.71, 4.61, 31.45], [-8.52, 2.16, 31.46], [-6.71, 2.16, 28.96], [-8.51, 4.62, 29.04], [-6.7, 4.61, 26.53], [-8.5, 2.15, 26.53], [-6.7, 2.04, 24.07], [-8.57, 4.51, 23.81], [-6.66, 4.49, 21.24], [-8.71, 2.07, 21.68], [-10.32, 4.61, 31.45], [-1.3, 2.16, 31.46], [-10.31, 2.16, 28.96], [-1.3, 4.62, 29.04], [-10.31, 4.61, 26.53], [-1.29, 2.15, 26.53], [-10.31, 2.05, 24.23], [-1.29, 4.53, 23.92], [-10.6, 4.47, 20.73], [-1.31, 2.08, 21.82], [-3.1, 4.61, 31.45], [-4.91, 2.16, 31.46], [-3.1, 2.16, 28.96], [-4.91, 4.62, 29.04], [-3.09, 4.61, 26.53], [-4.9, 2.15, 26.53], [-3.08, 2.04, 24.23], [-4.83, 4.5, 23.83], [-2.88, 4.47, 20.73], [-4.7, 2.07, 21.69]], "relaxed_positions_A": [[-6.77, 0.17, 6.94], [-8.12, 0.02, 8.28], [-6.77, 3.78, 9.15], [-8.12, 1.4, 9.52], [-6.77, 2.44, 10.69], [-8.12, 3.53, 11.7], [-6.76, 1.07, 12.02], [-8.12, 0.0, 13.11], [-6.78, 3.83, 14.17], [-8.11, 1.33, 14.5], [-6.89, 2.48, 15.54], [-8.12, 3.59, 16.71], [-6.77, 1.19, 17.14], [-8.12, 4.92, 17.97], [-6.73, 4.66, 19.34], [-4.06, 0.17, 6.94], [-5.42, 0.02, 8.28], [-4.06, 3.78, 9.15], [-5.41, 1.4, 9.52], [-4.06, 2.44, 10.69], [-5.41, 3.53, 11.7], [-4.06, 1.07, 12.02], [-5.41, 0.0, 13.11], [-4.05, 3.83, 14.16], [-5.41, 1.42, 14.59], [-3.93, 2.48, 15.54], [-5.41, 3.51, 16.64], [-4.05, 1.2, 17.14], [-5.41, 4.89, 17.9], [-4.06, 4.66, 19.33], [-1.36, 0.17, 6.94], [-2.71, 0.02, 8.28], [-1.35, 3.78, 9.15], [-2.71, 1.4, 9.52], [-1.35, 2.44, 10.69], [-2.71, 3.53, 11.7], [-1.35, 1.07, 12.02], [-2.71, 0.0, 13.11], [-1.37, 3.83, 14.16], [-2.71, 1.32, 14.51], [-1.48, 2.48, 15.53], [-2.7, 3.61, 16.68], [-1.36, 1.23, 17.16], [-2.7, 4.93, 17.95], [-1.34, 4.66, 19.37], [-9.48, 0.17, 6.94], [-0.0, 0.02, 8.28], [-9.47, 3.78, 9.15], [-10.82, 1.4, 9.52], [-9.47, 2.44, 10.69], [-0.0, 3.53, 11.7], [-9.47, 1.07, 12.02], [0.0, 0.0, 13.11], [-9.46, 3.83, 14.16], [-10.82, 1.42, 14.59], [-9.34, 2.48, 15.54], [-0.0, 3.51, 16.62], [-9.46, 1.19, 17.13], [-0.01, 4.89, 17.88], [-9.52, 4.65, 19.33], [-6.72, 4.56, 31.42], [-8.52, 2.11, 31.43], [-6.71, 2.11, 28.93], [-8.52, 4.57, 29.01], [-6.71, 4.56, 26.5], [-8.51, 2.1, 26.5], [-6.72, 2.05, 24.03], [-8.54, 4.51, 23.71], [-6.65, 4.49, 21.15], [-8.73, 2.06, 21.62], [-10.33, 4.56, 31.42], [-1.31, 2.11, 31.43], [-10.32, 2.11, 28.93], [-1.31, 4.57, 29.01], [-10.32, 4.56, 26.5], [-1.3, 2.1, 26.5], [-10.31, 2.04, 24.18], [-1.29, 4.5, 23.85], [-10.72, 4.44, 20.71], [-1.32, 2.04, 21.76], [-3.11, 4.56, 31.42], [-4.92, 2.11, 31.43], [-3.11, 2.11, 28.93], [-4.91, 4.57, 29.01], [-3.1, 4.56, 26.5], [-4.9, 2.1, 26.5], [-3.09, 2.04, 24.2], [-4.87, 4.51, 23.75], [-2.82, 4.42, 20.71], [-4.69, 2.06, 21.66]], "largest_force_eV_per_A": 0.053}, "run_times": ["structure search with the learned potential PET-MAD and D3 (90 atoms): 189 s on 16 vCPUs (AMD EPYC).", "r²SCAN+rVV10 relaxation of a slab in our DFT code, 3 runs (30 to 90 atoms): 47 to 284 s each on 16 vCPUs (AMD EPYC).", "r²SCAN+rVV10 single point of a slab in our DFT code, 3 runs (30 to 90 atoms): 23 to 116 s each on 16 vCPUs (AMD EPYC, Intel Xeon)."]}